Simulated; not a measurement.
{"formula": "YZr2Zn9", "space_group": "R-3m", "property": "magnetic ground state among collinear orders", "method": {"name": "r²SCAN", "program": "dft", "known_error": "On metals with no moment on V to Ni or in an f shell in our tests, it told rightly whether a magnet has a net moment or is an antiferromagnet in 4 of 7, gave moments to 7 of 18 that have no magnetic order, and made weak magnets' moments several times too large. Its competing phases and elements may have used any of our builds. Put on one zero, their energies agreed within 0.13 meV per atom in nine of ten, but about one magnetic run in fifty ended in another state."}, "notes": ["The moments are spins alone, and a site's is that within a sphere whose radius is about 0.4 of its atom's shortest bond.", "r²SCAN can give a metal moments that are too large, or that the real one lacks, and can choose the wrong order."], "caution": "Some of these results are doubtful; see the notes after them.", "structure": {"cell": {"a": 5.239, "c": 24.998}, "sites": [["Y", "3a", 0, 0, 0], ["Zr", "6c", 0, 0, 0.1448], ["Zn", "3b", 0, 0, 0.5], ["Zn", "6c", 0, 0, 0.3352], ["Zn", "18h", 0.1633, 0.8367, 0.2488]], "relaxed_in": "r²SCAN", "starting_structure": "a calculated one from the Alexandria database"}, "values": {"magnetic_order": "ferromagnetic", "kind_of_order_is_decided_in_this_method": true, "net_moment_μB_per_formula_unit": 2.24, "magnetisation_T": 0.13, "site_moments_μB": {"Y": 0.09, "Zr": 0.6}, "spin_polarisation_at_fermi_level_percent": -23, "list_of_orders": [{"order": "parallel spins", "energy_meV_per_magnetic_atom": 0}, {"order": "spins opposed in none of the Zr–Zr pairs at 3.21 Å and all at 7.26 Å", "energy_meV_per_magnetic_atom": 9.9}, {"order": "spins opposed in 1/6 of the Zr–Zr pairs at 3.21 Å and all at 7.26 Å", "energy_meV_per_magnetic_atom": 22}, {"order": "spins opposed in 1/3 of the Zr–Zr pairs at 3.21 Å and all at 7.26 Å (0.4 μB on Zr)", "energy_meV_per_magnetic_atom": 33}]}, "ground_state": {"method": "r²SCAN", "program": "dft", "energy_above_hull_meV_per_atom": 0}, "notes_on_the_results": {"notes": ["By their coarse meshes of k-points, the list's energies can be several meV off.", "The polarisation is averaged over about 0.1 eV, and is negative since it favours the minority spin.", "This is the lowest state found from ten collinear starts. The list's distances and energies, per Zr, are from rougher runs with fewer k-points, on the structure relaxed from parallel spins. With the two compared states relaxed and with the full k-points, the best other state lies 14.7 meV per Zr higher. The list leaves out further states, from +33 up."]}}